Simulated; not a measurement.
{"formula": "ScZn12", "space_group": "I4/mmm", "property": "surface energy and work function", "of": {"face": "(1 0 0)", "terminations": ["half a plane of Zn, with Zn at 0.57 Å and 4 Zn at 0.88 Å beneath it as cut", "half a plane of Zn, with ScZn4 at 1.28 Å beneath it as cut"]}, "method": {"name": "r²SCAN on a slab", "program": "dft", "known_error": "In our r²SCAN tests, work functions were 0.2 eV too low on average and up to 0.7 (37 faces of 16 crystals), and five elements' mean surface energies within 21% of measurement; compounds' are untested."}, "notes": ["The surface stress is rough: in our test on one face of a metal, it went from 0.8 to 1.9 N/m with the mesh and the thickness.", "The cut leaves half of one plane on each side, and a face that ends in a whole plane can have very different values.", "The cut breaks 41.9 Zn–Zn (2.53 to 3.13 Å) and 17.0 Sc–Zn (3.05 to 3.31 Å) bonds per nm², for the two new faces together.", "The slab's two sides differ, so its energy and stress are their means, and any pair of numbers is in the order of the terminations.", "The slab is bare and stoichiometric. A learned potential (PET-OMat) chose its cut and starting positions, from which r²SCAN relaxed it, with its middle held. A reconstruction may have been missed, and no other thickness was tried."], "caution": "Some of these results are doubtful; see the notes after them.", "values": {"mean_surface_energy_J_per_m2": 1.17, "work_function_eV": [4.39, 4.38], "mean_tensile_surface_stress_averaged_over_directions_N_per_m": 2.3, "outer_atoms_move_out_from_slab_middle_A": [{"Zn": -0.26}, {"Zn": -0.35}]}, "structure": {"cell": {"a": 8.656, "c": 5.095}, "sites": [["Sc", "2a", 0, 0, 0], ["Zn", "8f", 0.25, 0.25, 0.25], ["Zn", "8i", 0.3519, 0, 0], ["Zn", "8j", 0.2858, 0.5, 0]], "relaxed_in": "r²SCAN", "starting_structure": "a measured one from the Crystallography Open Database", "slab": {"atoms": 78, "thickness_A": 13.0, "surface_cell": {"a": 5.09, "b": 17.31, "gamma": 90.0}}}, "ground_state": {"method": "r²SCAN", "program": "dft", "energy_above_hull_meV_per_atom": 0, "magnetic_order": "none"}, "notes_on_the_results": {"notes": ["Relaxing moves Zn atoms by up to 1.3 Å, so the values are of a face that has rearranged, and may no longer end as it was cut.", "Another cut of this face gives 1.12 J/m², as the mean of its two sides."]}, "run_times": {"this_property": ["The learned potential PET-OMat, first guess at the structure, which DFT may not use (13 atoms): 10 s on 4 vCPUs (AMD EPYC).", "The learned potential PET-OMat, screening and relaxations of candidate slabs, 3 runs (at most 112 atoms): from 96 s (1 face) to 7.6 min (12 faces) on 16 vCPUs, summing to 12 min.", "r²SCAN relaxation in a fixed cell, 6 runs (cell with vacuum): from 31 s (52 atoms, 24 k-points, 5 steps) to 2.3 min (78 atoms, 24 k-points, 5 steps) on 16 vCPUs (AMD EPYC), summing to 7.5 min.", "r²SCAN single point, 12 runs: from 8 s (13 atoms, 11×11×11 k-mesh) to 6.8 min (78 atoms, 44 k-points, cell with vacuum) on 16 vCPUs, summing to 18 min.", "Together these used 10 vCPU-hours.", "These runs were for 6 cuts of its faces together."]}}